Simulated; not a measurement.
{"formula": "RuAl", "space_group": "Pm-3m", "property": "dilute substitutional solute", "of": {"solute": "Si"}, "method": {"name": "r²SCAN supercell, relaxed in a fixed cell and corrected for its strain", "program": "dft", "known_error": "In pure non-magnetic metals, plain r²SCAN missed 22 measured heats of solution by 0.13 eV on average and up to 0.5, 32 changes of volume by 0.6 Å³ and up to 3.8, with transition metals' the worst, and 18 bindings with a vacancy by 0.07 eV and up to 0.2, and all three heats at saturation were 0.3 to 0.7 eV too high; no compound was checked."}, "notes": ["One atom of Si took the place of one of Al or Ru in a supercell of 64 atoms that repeats every 10.3 Å, and the atoms were relaxed in the fixed cell. Each of two unlike sites was calculated."], "structure": {"cell": {"a": 2.982}, "sites": [["Ru", "1a", 0, 0, 0], ["Al", "1b", 0.5, 0.5, 0.5]], "relaxed_in": "r²SCAN", "starting_structure": "a measured one from the Crystallography Open Database"}, "values": {"replaces": "Al", "heat_of_solution_from_its_element_eV": -1.81, "chemical_potential_of_the_replaced_atom_for_that_heat_from_its_element_eV": -1.42, "heat_of_solution_at_saturation_eV": -0.02, "change_of_volume_Å3_per_solute_atom": -2.4, "strongest_binding_with_a_neighbouring_vacancy_that_is_not_rare_at_that_chemical_potential_eV": -0.04, "that_vacancy_is_of": "Ru"}, "ground_state": {"method": "r²SCAN", "program": "dft", "energy_above_hull_meV_per_atom": 0, "magnetic_order": "none"}, "notes_on_the_results": {"notes": ["Its heat of solution on Al is −1.81 eV, counted from Si (space group Fd-3m), so dissolving it gives off heat. That is for the growth of the host that favours the solute most, with a chemical potential, counted from the element at 0 K, of −1.42 eV for Al, in equilibrium with elemental Ru. The heat would be 0.35 eV on Ru, in the growth that favours each. So those differences needn't be site preferences. The Si prefers the site of Al to that of Ru by 2.60 eV where the host is grown poorest in Al, and the site of Al to that of Ru by 1.72 eV where it is poorest in Ru. At saturation the heat on Al is −0.02 eV, with chemical potentials, counted from the elements at 0 K, of −1.35 eV for Si and −0.98 eV for Al, in equilibrium with solid Ru₆Al₅Si from Alexandria. That heat depends on how stable solid Ru₆Al₅Si really is, for which only a predicted structure was used. With little or no cost even then, it may dissolve far beyond the dilute limit, or form a compound that isn't listed.", "With the Si on Al, relaxing moves the nearest atoms: 8 Ru by 0.05 Å inwards; 6 Al by 0.04 Å outwards. The Si stays on the site, and as nearest neighbours has 8 Ru at 2.53 Å and 6 Al at 3.02 Å. By the cell's stress and the host's bulk modulus, each atom of Si would shrink the crystal by 2.4 Å³, or 18% of a mean atom's volume. This state has no moments, and no run started with one on the solute.", "On Ru the Si would change the volume by +1.1 Å³, and has 8 Al at 2.69 Å and 6 Ru at 2.89 Å.", "Its binding energy with a vacancy of Ru at 2.58 Å is −0.04 eV, so they repel. There the Si, which is on Al, moves 0.12 Å away from the empty site. With other neighbours it is 0.19 eV for Al at 2.98 Å. Each is counted from the solute and the vacancy in cells of their own, with every cell corrected for its strain. A lone vacancy takes 1.76 eV on Ru and 3.09 eV on Al, in the growth for which the heat of solution is given. The vacancies' order may differ at other chemical potentials. No other form of a vacancy was sought, such as one in which another element's atom has moved in or two neighbours have bonded, and that can be much cheaper. A kind that takes over 0.3 eV more than the cheapest is rare, and its binding doesn't count. Some of the cells behind the other figures, with a vacancy of Al, have moments that the real crystal may lack, with a net one of up to 5.2 μB.", "No site between the atoms was calculated. Each cell without a vacancy was relaxed again after the Si had been pushed 0.3 Å off its place, so that no symmetry could hold it. That gained no more than 0.02 eV. The cells with a vacancy kept their starting symmetry. A lower form may still have been missed. Zero-point motion and the entropy of vibrations are left out."]}, "run_times": {"this_property": ["Choice of a supercell: 3 s on 16 vCPUs (AMD EPYC).", "r²SCAN single point, 3 runs (2 atoms, 6,912 k-points): 5 to 6 s each on 4 vCPUs (AMD EPYC), summing to 16 s.", "r²SCAN single point, 12 runs: from 17 s (64 atoms, 3×3×3 k-mesh, spin-polarised) to 4.0 min (63 atoms, 6×6×6 k-mesh, spin-polarised) on 16 vCPUs, summing to 12 min.", "r²SCAN relaxation in a fixed cell, 16 runs (3×3×3 k-mesh): from 12 s to 4.0 min (both of those: 64 atoms, 5 steps) on 16 vCPUs, summing to 13 min.", "Together these used 6.7 vCPU-hours.", "Its runs, timed or not, include those on the perfect crystal, but not any shared ones behind its elements' energies and its competing phases."]}}